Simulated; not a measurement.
{"formula": "Er2CdS4", "space_group": "Fd-3m", "property": "relaxed structure and ground state", "method": {"name": "BEEF-vdW", "program": "VASP 6.6.1", "in_general": "The crystal is relaxed with density functional theory in VASP, a plane-wave PAW code, using BEEF-vdW, a nonlocal van der Waals functional that was trained on molecules, solids and surfaces, with spin. DFT starts from a learned potential's guess (PET-MAD or PET-OMat) where that lies near the starting structure, and from the starting structure too where the guess goes far. A few collinear magnetic orders are tried wherever a moment survives, and the relaxation keeps the starting symmetry unless such an order lowers it. All this is at 0 K, for perfectly ordered crystals, without zero-point energy, spin–orbit coupling or a Hubbard U. VASP gives the energies, forces and stresses, and our own optimiser moves the atoms and the cell, with the stress corrected for the finite cutoff.", "caveats": ["Holding 4f in the core can leave false steps in formation energy against La and Lu, which keep it in the valence. We haven't measured them in BEEF-vdW. A frozen 4f shell overstates the lanthanides' contraction. In our r²SCAN tests against measured cells, insulators' volumes were typically 2% too large with Pr or Nd and 1 to 2% too small with Dy to Tm, against 0.5% too large with Y, La or Lu.", "Our PAW files hold the 4f electrons of Er in the core, as those of a trivalent ion, so its 4f moments and levels are left out unless a method treats that shell by name."]}, "notes": ["Er is calculated as trivalent, with its 4f electrons held in the core, so their moment and levels are left out.", "Holding 4f in the core can leave false steps in formation energy against La and Lu, which keep it in the valence. We haven't measured them in BEEF-vdW. A frozen 4f shell overstates the lanthanides' contraction. In our r²SCAN tests against measured cells, insulators' volumes were typically 2% too large with Pr or Nd and 1 to 2% too small with Dy to Tm, against 0.5% too large with Y, La or Lu."], "structure": {"origin_choice": 2, "cell": {"a": 11.259}, "sites": [["Er", "16c", 0, 0, 0], ["Cd", "8b", 0.375, 0.375, 0.375], ["S", "32e", 0.2418, 0.2418, 0.2418]], "relaxed_in": "BEEF-vdW", "starting_structure": "a measured one from the Crystallography Open Database", "before_relaxation": {"space_group": "Fd-3m", "origin_choice": 2, "cell": {"a": 11.1}, "sites": [["Er", "16c", 0, 0, 0], ["Cd", "8b", 0.375, 0.375, 0.375], ["S", "32e", 0.2409, 0.2409, 0.2409]]}}, "values": {"volume_Å3_per_atom": 25.49, "density_g_per_cm3": 5.35, "formation_energy_eV_per_atom": -1.722, "band_gap_eV": 1.31, "least_direct_gap_eV": 1.31, "magnetic_order_without_4f_moments": "none"}, "measured": ["Measured at an unlisted temperature: a = 11.100 Å (Tomas et al., Materials Research Bulletin 13, 857, 1978; COD 1525393). The relaxed volume is 4.4% larger. In the measured cell, the relaxed fractional coordinates put every atom within 0.02 Å of its measured place."], "notes_on_the_results": {"notes": ["Relaxed Er₂CdS₄: space group Fd-3m, 14 atoms in the primitive cell, 25.49 Å³ per atom, 5.35 g/cm³", "Neighbours: Er has 6 S at 2.73 Å [ErS₆ octahedron, angles 86 to 94°]. Cd has 4 S at 2.60 Å [CdS₄ tetrahedron]. S has 1 Cd at 2.60 Å and 3 Er at 2.73 Å. The shortest Er–Er distance is 3.98 Å.", "Formation energy: −1.722 eV per atom, from hcp Er (space group P6_3/mmc), hcp Cd (space group P6_3/mmc) and orthorhombic S₈ (space group Fddd).", "Magnetism: no moments survive from a start with parallel spins. Er's 4f moment is left out, since its 4f electrons are held in the core.", "Band gap (BEEF-vdW): 1.31 eV, direct, at Γ."]}, "run_times": {"this_calculation": ["VASP, BEEF-vdW single point, 2 runs (14 atoms): 53 s (16 k-points, spin-polarised, light settings) and 72 s (4×4×4 k-mesh) on 16 vCPUs (AMD EPYC).", "The learned potential PET-OMat, finite-difference Hessian to precondition DFT's relaxation (14 atoms): 22 s on 4 vCPUs (AMD EPYC).", "VASP, BEEF-vdW relaxation (14 atoms, 16 k-points, 3 steps): 2.8 min on 16 vCPUs (Intel Xeon).", "VASP, BEEF-vdW single point with band energies (14 atoms, 3×3×3 k-mesh, bands at 22 k-points): 79 s on 16 vCPUs (Intel Xeon).", "Together these used 1.7 vCPU-hours."]}}